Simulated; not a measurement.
{"formula": "Cu6SnWS8", "space_group": "P-4m2", "property": "relaxed structure and formation energy", "method": {"name": "r²SCAN", "program": "dft", "known_error": "On compounds other than oxides and halides in our tests, it missed measured formation enthalpies by 0.06 eV per atom and volumes by 1.6% on average. Its competing phases and elements may have used any of our builds. Put on one zero, their energies agreed within 0.13 meV per atom in nine of ten, but about one magnetic run in fifty ended in another state."}, "notes": ["A learned potential took the relaxation's first steps, and DFT finished it. No distortion of lower symmetry was looked for, except any that an order of spins or orbitals brings, so the crystal may be unstable against one.", "The values with spin–orbit coupling rest on a further run, with no atom moved. All the others leave it out.", "The hull is built from a list of measured and predicted phases of these elements, in the same method. Most of those were relaxed by a learned potential and then loosely by DFT, which in a few left the potential's cell as it was.", "In our tests the cohesive energies of 22 transition metals missed by 0.4 eV per atom on average, and a compound carries its elements' errors in proportion.", "A label such as Cu1 counts that element's sites, in the structure's order.", "The relaxed crystal is itself among the listed phases, one from the Materials Project.", "Its two gaps alone don't show whether spin–orbit coupling has inverted the bands.", "r²SCAN puts Cu's and Ag's filled d levels too high, so such a compound's gap is typically 0.6 to 1.1 eV too narrow, and can close."], "caution": "Some of these results are doubtful; see the notes after them.", "structure": {"cell": {"a": 7.567, "c": 5.236}, "sites": [["Cu", "2g", 0, 0.5, 0.4933], ["Cu", "4h", 0.249, 0.249, 0], ["Sn", "1c", 0.5, 0.5, 0.5], ["W", "1d", 0, 0, 0.5], ["S", "4j", 0.2432, 0, 0.7449], ["S", "4k", 0.2349, 0.5, 0.7626]], "relaxed_in": "r²SCAN", "before_relaxation": {"source": "a calculated one from the Materials Project", "space_group": "P-4m2", "cell": {"a": 7.596, "c": 5.275}, "sites": [["Cu", "2g", 0, 0.5, 0.4982], ["Cu", "4h", 0.25, 0.25, 0], ["Sn", "1c", 0.5, 0.5, 0.5], ["W", "1d", 0, 0, 0.5], ["S", "4j", 0.2436, 0, 0.7447], ["S", "4k", 0.2348, 0.5, 0.7645]]}}, "values": {"formation_energy_eV_per_atom": -0.44, "energy_above_hull_meV_per_atom": 51, "cohesive_energy_eV_per_atom": 4.08, "band_gap_eV": 0.0, "states_at_fermi_level_per_eV_per_atom": 0.03, "unenhanced_sommerfeld_coefficient_mJ_per_K2_per_mol_of_atoms": 0.07, "density_g_per_cm3": 5.21, "volume_Å3_per_atom": 18.74, "magnetic_order": "none", "formation_energy_with_spin_orbit_eV_per_atom": -0.436, "band_gap_with_spin_orbit_eV": 0.05, "dimensions_of_bonding": 3, "is_polar": false, "nearest_neighbours_Å": {"W–S": 2.24, "Cu–S": 2.27, "Sn–S": 2.43}, "neighbours": {"Cu1": "4 S (2 at 2.27 and 2 at 2.31 Å) [CuS₄ tetrahedron, angles 103 to 115°]", "Cu2": "4 S (2 at 2.27 and 2 at 2.31 Å) [CuS₄ tetrahedron]", "Sn": "4 S at 2.43 Å [SnS₄ tetrahedron]", "W": "4 S at 2.24 Å [WS₄ tetrahedron]", "S1": "1 W at 2.24 Å and 3 Cu at 2.31 Å", "S2": "3 Cu at 2.27 Å and 1 Sn at 2.43 Å"}, "shortest_distances_of_other_pairs_Å": {"Cu–Cu": 3.72, "Cu–W": 3.74, "Cu–Sn": 3.75}, "lowest_mixture_of_other_formulas": [{"formula": "Cu3SnS4", "space_group": "I-42m", "share_of_atoms": 0.5, "formation_energy_eV_per_atom": -0.435, "structure_is_from": "Alexandria"}, {"formula": "Cu3S2", "space_group": "P-42_1m", "share_of_atoms": 0.312, "formation_energy_eV_per_atom": -0.267, "structure_is_by_analogy": true}, {"formula": "WS2", "space_group": "P6_3/mmc", "share_of_atoms": 0.188, "formation_energy_eV_per_atom": -0.907, "structure_is_from": "the Materials Project"}], "energy_above_that_mixture_meV_per_atom": 31}, "measured": ["Measured on Cu6WSnS8 (cubic): density 4.917 g/cm³ (X-ray density).", "Measured on Cu6SnWS8 (kiddcreekite, F-43m): density 4.88 g/cm³."], "notes_on_the_results": {"notes": ["The states at the Fermi level are averaged over about 0.1 eV. Its bands overlap so little that this average may be what gives it most of them, so they and the Sommerfeld coefficient are only rough.", "Through its 4 S, each Cu shares corners with 8 Cu (Cu–S–Cu 107 to 113°), 2 Sn and 2 W. Through its 4 S, Sn shares corners with 12 Cu. Through its 4 S, W shares corners with 12 Cu.", "The formation energy is relative to fcc Cu, grey Sn, bcc W and orthorhombic S₈.", "The crystal lies 51 meV per atom above another structure of this formula, one from OQMD in space group F-43m. That structure has a formation energy of −0.491 eV per atom and 19.7 Å³ per atom, and is listed with 16 atoms in its primitive cell. On its own mesh of k-points, that structure's gap is 0.8 eV in r²SCAN (a full calculation, which looks between those k-points, may find it up to 1 eV narrower, or closed).", "No lower state came from starting with parallel or opposed spins.", "Any gap is under 0.05 eV, as the valence and conduction bands touch or nearly do. They are at most 0.02 eV apart."]}, "run_times": {"relaxation_and_ground_state": ["r²SCAN single point, 8 runs: from 16 s (16 atoms, 128 k-points, light settings) to 2.0 min (32 atoms, 64 k-points, spin-polarised, light settings) on 4 vCPUs, summing to 7.7 min.", "r²SCAN single point, 3 runs (spin-polarised, light settings): from 10 s (16 atoms, 175 k-points) to 1.9 min (32 atoms, 64 k-points) on 16 vCPUs, summing to 2.5 min.", "r²SCAN relaxation (16 atoms, 175 k-points, 5 steps): 83 s on 4 vCPUs (Intel Xeon Platinum 8488C).", "r²SCAN single point with band energies, 2 runs (16 atoms, 144 k-points): 72 s (bands at 12 k-points) and 75 s (bands at 94 k-points) on 4 vCPUs.", "r²SCAN single point with band energies (16 atoms, 144 k-points, bands at 252 k-points): 36 s on 16 vCPUs (Intel Xeon).", "r²SCAN single point with density of states (16 atoms, 64 k-points, 512-point k-mesh for the density of states): 41 s on 4 vCPUs (AMD EPYC 9R45).", "r²SCAN+SOC single point with density of states (16 atoms, 64 k-points, 512-point k-mesh for the density of states): 15 min on 4 vCPUs (Intel Xeon 6975P-C).", "r²SCAN+SOC single point with band energies (16 atoms, 64 k-points, bands at 12 k-points): 2.3 min on 4 vCPUs (Intel Xeon Platinum 8488C).", "r²SCAN+SOC single point with band energies (16 atoms, 64 k-points, with a search for the band edges over many further k-points): 27 s on 16 vCPUs (AMD EPYC).", "Together these used 2.9 vCPU-hours."]}}